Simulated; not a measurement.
{"formula": "Ca6Zn2N", "space_group": "Fm-3m", "property": "electric field gradients and quadrupole couplings", "method": {"name": "r²SCAN", "program": "dft", "known_error": "In our tests on 74 crystals, none a known magnet or with a U, 83 quadrupole couplings lay typically 10% from the measured ones, but small ones can be far off, and in four salts with nearly degenerate d orbitals Fe's Mössbauer splittings were mostly 1.6 to 3 times too large."}, "notes": ["The gradients are for atoms at rest. Vzz is the tensor's principal value of largest size. A coupling is the size of eQVzz/h, for the isotope's tabulated quadrupole moment Q (Stone, IAEA, INDC(NDS)-0833, 2021).", "The gradients are those of the magnetic state, whose order, uneven filling of the orbitals or slight distortion can give a site a gradient or an asymmetry that the structure's symmetry forbids. Where it makes a site's atoms differ, the largest is given. An NQR line leaves out the hyperfine field of that order, which would split it."], "caution": "The crystal's structure or ground state is in some doubt; see the notes after the results.", "structure": {"cell": {"a": 9.937}, "sites": [["Ca", "24e", 0.2389, 0, 0], ["Zn", "8c", 0.25, 0.25, 0.25], ["N", "4a", 0, 0, 0]], "relaxed_in": "r²SCAN", "starting_structure": "a calculated one from the Alexandria database"}, "values": {"sites": {"Ca": {"Vzz_1e21_V_per_m2": -3.74, "asymmetry": 0.0, "Vzz_axis": "along ⟨100⟩ (towards a neighbouring N)", "isotope": "43Ca", "quadrupole_coupling_size_MHz": 3.69, "highest_NQR_line_MHz": 0.791}, "Zn": {"Vzz_1e21_V_per_m2": 0.0}, "N": {"Vzz_1e21_V_per_m2": 0.0}}}, "ground_state": {"method": "r²SCAN", "program": "dft", "energy_above_hull_meV_per_atom": 33, "magnetic_order": "ferromagnetic", "kind_of_order_is_decided_in_this_method": false}, "notes_on_the_results": {"notes": ["Among the atoms of Ca, Vzz lies along 3 different directions.", "The remaining notes are on the crystal's structure and ground state.", "The magnetic order is undecided, since no order with opposed spins was tried. DFT often gives a metal weak moments that the real one lacks, so this one's may not be real."]}, "run_times": {"this_property": ["r²SCAN single point with electric field gradients (9 atoms, 12×12×12 k-mesh, spin-polarised): 26 s on 16 vCPUs (AMD EPYC).", "r²SCAN single point with electric field gradients (9 atoms, 9×9×9 k-mesh, spin-polarised): 47 s on 4 vCPUs (AMD EPYC).", "Together these used 10 vCPU-minutes."]}}